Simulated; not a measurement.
{"material": "amorphous SiO₂/largely crystalline HfO₂ with an oxide layer of 50% Dy and 50% Sn", "family": "dipole layers between amorphous silica and largely crystalline hafnia", "design": {"dopant": "Sn", "codopant": "Dy", "share": 50}, "added_cations_1e14_per_cm2": {"Dy": 3.63, "Sn": 3.63}, "method": "Learned potentials made this structure. NEP89 quenched the two films, and PET-MAD relaxed them, and then, with every mass set to 25 u, melted the middle of the stack at 5000 K, held it at 3200 K for 4.5 ps, cooled it to 1400 K in 9 ps and then to 100 K, and relaxed it. r²SCAN in our DFT code at 500 eV (PAW, Γ point, dipole correction) then relaxed it for up to 12 steps, towards 0.12 eV/Å. Atoms tagged 0 stayed where the potentials put them, and those tagged 2 moved as one body. The undoped stacks' and crystalline oxides' values were calculated beforehand in our DFT code, with the same PAW files. A threshold shift is the vacuum step of a blank, which is the same stack with a layer of HfO₂, less this stack's. The learned potential is poor for open 4f shells, so it melted Y in place of Dy, and only the DFT relaxation tells the two apart. There Dy is trivalent, with its 4f electrons held in the core, so their levels are left out of the gap.", "check_against_measurements": "This method missed its check: for six elements, differences between mean shifts were 0.32 V off, where 0.25 was allowed and predicting no change gives 0.44. That supports a large change's direction, and not its size. The other quantities are unchecked. Measured with Dy alone, in other stacks: about −0.25 V from a 1 nm cap, of which an unknown share reached the interface (Van Elshocht et al., Journal of Vacuum Science and Technology B 27, 209, 2009). No measured shift was compared for Sn.", "limits": "There is no silicon channel, gate metal or fixed charge, and the layer was put at the interface by hand. The potentials have no explicit long-range electrostatics. PET-MAD's energies favour large dipoles more than r²SCAN's do, so it probably exaggerates differences between layers. The slab's free faces can set its gap. The melt's height is fixed by an assumed volume for each oxide, which the added thickness mostly repeats.", "note": "This is one small glass. Its step scatters from glass to glass by 0.6 to 1.2 V, depending on the layer, so only the mean of many is a prediction. A state's shares are as our DFT code divides it among the atoms, and another division would give other shares.", "caution": "Some of these results are doubtful; see the notes after them.", "zero_of_the_shifts": "The blank only adds HfO₂ to HfO₂, which should shift nothing, yet its vacuum step lies 0.26 ± 0.05 V from that of the stack with no layer, for an unknown cause. So the zero of these shifts is unsure by about that much, and those from the blank were mostly more negative than the measured ones. This layer's mean shift is negative from the blank and positive from the stack with no layer, so the calculation doesn't show which way it moves a threshold.", "threshold_shift_of_all_cells_V": {"mean": -0.231, "standard_error": 0.069, "cells": 121, "mean_from_the_stack_with_no_layer": 0.03}, "r2SCAN": {"vacuum_step_hafnia_less_silica_eV": -2.31, "slab_gap_eV": 3.245, "highest_filled_state_shares": {"Si": 0.04, "O": 0.95, "Hf": 0.0, "Sn": 0.0, "Dy": 0.02}, "lowest_empty_state_shares": {"Si": 0.03, "O": 0.6, "Hf": 0.06, "Sn": 0.29, "Dy": 0.03}, "threshold_shift_V": 0.335, "largest_force_left_eV_per_angstrom": 0.065, "dopants": {"Dy": {"effective_coordination_number": 5.5, "oxygen_bond_angstrom": 2.285, "share_of_its_oxygens_on_Si": 0.65, "share_of_its_oxygens_on_Hf": 0.35}, "Sn": {"effective_coordination_number": 4.94, "oxygen_bond_angstrom": 2.023, "share_of_its_oxygens_on_Si": 0.41, "share_of_its_oxygens_on_Hf": 0.47}}, "Si_O_Si_bridges": 39, "oxygens_on_one_Si": 18, "O_O_bonds": 0}, "structure_from_the_learned_potentials": {"cell_angstrom": [10.5, 10.5, 29.0], "elements": "Si Si O O O Si O Si Si O O Si O O Si O O O O O O Si O O Si Si Si Si O O O Si O O O O Si O Si O O O O O Si O O O Si O O Si O Si O O Si O O O Si O Si O O O O O Si O Si O O O O Hf O Hf O Hf O O Hf O Hf Hf O O Hf O O O Hf O Hf O Hf O O O Hf O Hf O Hf Hf O Hf O O O O O O O O O O O O Hf O O O O Hf Hf O O Hf O O O Hf Hf Hf O Hf O O Hf O O O O Sn Dy Sn Sn O O Dy O O O Dy O O O Sn O Dy O O O O", "tags": "0110110001000111101101101011110110011101111111001001001110100000110001002121111122221222211212122111112211122121112121212212121212222122211122111111111111111111111111", "positions_angstrom": [[5.265, 9.789, 6.062], [7.434, 5.858, 9.134], [0.777, 8.942, 13.933], [4.364, 3.748, 6.467], [8.506, 5.254, 10.222], [2.844, 6.354, 12.935], [2.082, 4.79, 7.118], [4.171, 7.804, 8.076], [0.012, 1.104, 6.789], [3.388, 0.688, 14.508], [4.382, 6.175, 7.795], [0.307, 8.926, 5.798], [2.952, 1.602, 7.272], [8.722, 0.343, 10.378], [9.038, 9.331, 10.865], [6.947, 2.511, 10.582], [6.65, 5.931, 16.079], [5.263, 8.869, 7.44], [9.618, 2.809, 10.609], [8.524, 1.828, 14.305], [6.665, 4.502, 8.588], [3.581, 9.681, 10.486], [1.788, 2.919, 9.033], [0.81, 10.486, 5.901], [9.052, 3.33, 14.706], [8.231, 9.89, 6.035], [1.263, 8.746, 12.383], [5.444, 4.882, 16.436], [2.876, 4.83, 12.409], [0.704, 1.096, 14.789], [0.596, 0.721, 8.287], [7.834, 5.978, 14.886], [4.22, 7.124, 12.836], [3.448, 6.298, 5.426], [4.139, 8.991, 5.136], [8.004, 8.994, 12.047], [2.143, 1.653, 14.16], [8.057, 2.223, 8.522], [2.056, 1.378, 8.605], [2.512, 9.48, 11.711], [9.246, 8.318, 9.635], [5.537, 0.428, 17.077], [6.484, 6.881, 9.912], [7.953, 4.503, 14.262], [9.843, 4.377, 10.122], [1.772, 1.865, 12.578], [1.498, 8.148, 5.007], [10.365, 4.466, 8.594], [8.401, 1.869, 10.093], [6.758, 9.815, 5.376], [2.825, 8.132, 7.217], [6.654, 2.962, 9.007], [8.307, 6.558, 7.887], [2.994, 7.885, 5.61], [3.761, 8.265, 9.586], [2.912, 0.402, 9.591], [2.802, 4.656, 15.304], [8.932, 0.849, 6.426], [10.456, 9.438, 11.671], [9.318, 9.075, 5.108], [3.603, 5.219, 6.687], [0.397, 2.699, 6.679], [4.455, 2.186, 7.074], [5.073, 0.924, 6.237], [7.071, 7.174, 14.0], [0.432, 4.901, 11.162], [5.297, 2.321, 8.473], [10.45, 8.149, 7.216], [1.056, 3.74, 7.788], [5.034, 9.807, 11.123], [9.045, 8.014, 8.046], [8.076, 9.159, 7.468], [2.127, 5.744, 23.933], [2.396, 1.472, 16.986], [9.122, 5.744, 23.93], [9.115, 8.836, 18.309], [7.372, 2.258, 18.393], [3.892, 6.019, 19.768], [9.153, 4.731, 20.363], [7.436, 0.795, 19.866], [9.116, 2.934, 23.989], [2.121, 0.493, 23.939], [0.374, 1.785, 23.567], [0.378, 0.532, 21.984], [9.082, 3.456, 18.51], [9.129, 9.622, 22.47], [9.127, 0.495, 23.941], [0.373, 3.258, 22.181], [3.875, 7.033, 23.566], [5.916, 3.344, 16.586], [5.769, 7.219, 19.811], [5.624, 8.183, 23.993], [7.4, 6.039, 19.939], [5.62, 0.493, 23.926], [2.08, 8.658, 18.79], [7.382, 0.526, 21.983], [2.125, 4.371, 22.462], [9.088, 9.858, 20.303], [2.32, 4.65, 19.961], [1.959, 1.943, 20.022], [5.743, 3.393, 18.752], [5.776, 9.876, 20.148], [9.12, 4.369, 22.464], [7.36, 5.78, 21.984], [0.328, 6.041, 19.757], [3.814, 1.014, 19.928], [9.802, 9.494, 16.197], [5.618, 4.373, 22.466], [2.127, 2.935, 23.99], [7.206, 8.149, 17.534], [2.125, 8.185, 23.992], [7.465, 4.762, 18.455], [2.079, 9.912, 20.407], [5.668, 1.899, 20.211], [7.379, 8.504, 22.181], [4.798, 5.173, 17.931], [5.62, 5.741, 23.944], [7.366, 10.013, 14.935], [3.862, 0.524, 21.978], [9.138, 2.044, 20.127], [5.625, 9.615, 22.463], [5.617, 2.934, 23.99], [2.033, 7.138, 20.152], [3.876, 8.5, 22.173], [2.18, 6.032, 14.556], [3.87, 1.784, 23.56], [1.946, 3.238, 18.291], [3.872, 3.248, 22.165], [5.562, 4.694, 20.359], [7.374, 7.033, 23.568], [0.378, 8.504, 22.171], [0.379, 5.781, 21.979], [7.367, 3.254, 22.171], [0.266, 0.861, 19.976], [0.377, 7.037, 23.562], [2.126, 9.621, 22.464], [3.879, 5.777, 21.982], [5.403, 8.748, 18.475], [3.885, 2.66, 18.649], [10.412, 3.8, 13.991], [7.37, 1.787, 23.562], [9.13, 8.183, 23.993], [0.264, 4.589, 18.402], [9.004, 7.223, 19.627], [4.762, 8.61, 16.244], [6.58, 8.352, 15.574], [5.956, 7.952, 11.704], [1.224, 3.759, 12.5], [0.698, 0.429, 16.683], [4.38, 4.991, 15.239], [1.568, 7.158, 12.29], [0.653, 7.562, 15.679], [0.399, 9.985, 18.499], [2.272, 4.552, 16.795], [2.056, 9.28, 16.586], [9.291, 10.225, 13.891], [0.472, 7.463, 18.035], [8.051, 10.496, 18.081], [9.188, 6.636, 15.446], [3.756, 10.492, 16.348], [0.164, 1.998, 18.047], [7.246, 1.422, 16.286], [8.965, 3.236, 16.359], [3.748, 7.544, 18.413], [3.687, 10.054, 18.504], [2.467, 3.238, 14.567]]}, "structure_after_r2SCAN": {"cell_angstrom": [10.5, 10.5, 29.0], "elements": "Si Si O O O Si O Si Si O O Si O O Si O O O O O O Si O O Si Si Si Si O O O Si O O O O Si O Si O O O O O Si O O O Si O O Si O Si O O Si O O O Si O Si O O O O O Si O Si O O O O Hf O Hf O Hf O O Hf O Hf Hf O O Hf O O O Hf O Hf O Hf O O O Hf O Hf O Hf Hf O Hf O O O O O O O O O O O O Hf O O O O Hf Hf O O Hf O O O Hf Hf Hf O Hf O O Hf O O O O Sn Dy Sn Sn O O Dy O O O Dy O O O Sn O Dy O O O O", "tags": "0110110001000111101101101011110110011101111111001001001110100000110001002121111122221222211212122111112211122121112121212212121212222122211122111111111111111111111111", "positions_angstrom": [[5.265, 9.789, 6.062], [7.448, 5.851, 9.118], [1.025, 8.914, 13.732], [4.364, 3.748, 6.467], [8.524, 5.285, 10.226], [3.152, 6.395, 12.625], [2.082, 4.79, 7.118], [4.171, 7.804, 8.076], [0.012, 1.104, 6.789], [3.818, 0.713, 14.216], [4.382, 6.175, 7.795], [0.307, 8.926, 5.798], [2.952, 1.602, 7.272], [8.89, 0.395, 10.271], [9.272, 9.412, 10.777], [6.992, 2.484, 10.556], [7.084, 5.964, 15.815], [5.263, 8.869, 7.44], [9.647, 2.856, 10.61], [8.968, 1.891, 14.092], [6.665, 4.502, 8.588], [3.761, 9.749, 10.404], [1.788, 2.919, 9.046], [0.81, 10.486, 5.901], [9.498, 3.391, 14.483], [8.231, 9.89, 6.035], [1.538, 8.777, 12.197], [5.862, 4.93, 16.152], [3.172, 4.901, 12.015], [1.159, 1.118, 14.506], [0.596, 0.721, 8.287], [8.251, 6.016, 14.61], [4.516, 7.185, 12.617], [3.448, 6.298, 5.426], [4.139, 8.991, 5.136], [8.316, 9.135, 12.037], [2.585, 1.688, 13.849], [8.085, 2.264, 8.484], [2.056, 1.378, 8.605], [2.824, 9.592, 11.74], [9.292, 8.308, 9.621], [5.951, 0.551, 16.833], [6.517, 6.917, 9.855], [8.409, 4.55, 13.984], [9.867, 4.418, 10.125], [2.158, 1.927, 12.282], [1.498, 8.148, 5.007], [10.365, 4.466, 8.594], [8.46, 1.905, 10.045], [6.758, 9.815, 5.376], [2.825, 8.132, 7.217], [6.664, 2.955, 8.994], [8.307, 6.558, 7.887], [2.994, 7.885, 5.61], [3.781, 8.293, 9.575], [2.964, 0.424, 9.561], [3.231, 4.681, 14.995], [8.932, 0.849, 6.426], [10.765, 9.495, 11.439], [9.318, 9.075, 5.108], [3.603, 5.219, 6.687], [0.397, 2.699, 6.679], [4.455, 2.186, 7.074], [5.073, 0.924, 6.237], [7.452, 7.201, 13.746], [0.487, 4.964, 11.124], [5.297, 2.321, 8.473], [10.45, 8.149, 7.216], [1.056, 3.74, 7.788], [5.272, 9.89, 10.891], [9.045, 8.014, 8.046], [8.076, 9.159, 7.468], [2.61, 5.836, 23.659], [2.852, 1.518, 16.718], [9.606, 5.836, 23.656], [9.574, 8.916, 18.054], [7.844, 2.334, 18.137], [4.365, 6.092, 19.495], [9.623, 4.815, 20.09], [7.902, 0.885, 19.607], [9.599, 3.027, 23.715], [2.605, 0.586, 23.665], [0.857, 1.878, 23.293], [0.861, 0.624, 21.71], [9.549, 3.532, 18.248], [9.613, 9.715, 22.196], [9.611, 0.587, 23.667], [0.856, 3.35, 21.907], [4.358, 7.126, 23.292], [6.354, 3.401, 16.318], [6.239, 7.299, 19.545], [6.108, 8.276, 23.719], [7.874, 6.12, 19.661], [6.104, 0.586, 23.652], [2.549, 8.718, 18.521], [7.866, 0.619, 21.709], [2.609, 4.464, 22.188], [9.572, 9.94, 20.033], [2.798, 4.729, 19.69], [2.426, 2.016, 19.744], [6.205, 3.465, 18.48], [6.226, 9.965, 19.888], [9.603, 4.461, 22.19], [7.844, 5.872, 21.709], [0.81, 6.108, 19.48], [4.291, 1.084, 19.647], [10.234, 9.534, 15.993], [6.101, 4.466, 22.192], [2.61, 3.028, 23.716], [7.677, 8.175, 17.3], [2.608, 8.278, 23.717], [7.93, 4.836, 18.188], [2.555, 9.988, 20.134], [6.138, 1.985, 19.946], [7.862, 8.596, 21.907], [5.235, 5.233, 17.652], [6.103, 5.834, 23.67], [7.788, 10.066, 14.772], [4.346, 0.617, 21.704], [9.616, 2.12, 19.864], [6.109, 9.707, 22.188], [6.101, 3.026, 23.716], [2.504, 7.217, 19.892], [4.359, 8.592, 21.899], [2.556, 6.027, 14.245], [4.353, 1.877, 23.285], [2.413, 3.278, 17.996], [4.355, 3.34, 21.891], [6.044, 4.777, 20.085], [7.857, 7.125, 23.293], [0.861, 8.596, 21.897], [0.862, 5.873, 21.704], [7.851, 3.346, 21.897], [0.742, 0.931, 19.7], [0.861, 7.13, 23.287], [2.61, 9.714, 22.19], [4.362, 5.869, 21.708], [5.867, 8.824, 18.215], [4.351, 2.721, 18.376], [10.895, 3.844, 13.838], [7.854, 1.88, 23.288], [9.613, 8.276, 23.719], [0.748, 4.636, 18.151], [9.482, 7.296, 19.362], [5.254, 8.687, 15.997], [7.071, 8.366, 15.356], [6.227, 8.091, 11.595], [1.56, 3.8, 12.225], [1.163, 0.465, 16.396], [4.803, 5.05, 14.953], [1.869, 7.208, 12.009], [1.068, 7.552, 15.447], [0.877, 10.047, 18.231], [2.703, 4.583, 16.487], [2.518, 9.322, 16.303], [9.654, 10.283, 13.686], [0.945, 7.504, 17.773], [8.447, 10.538, 17.839], [9.579, 6.706, 15.202], [4.213, 10.547, 16.063], [0.615, 2.05, 17.761], [7.692, 1.491, 16.052], [9.395, 3.329, 16.125], [4.221, 7.613, 18.146], [4.144, 10.112, 18.232], [2.957, 3.262, 14.251]]}, "notes_on_the_results": {"known_limit": "Where our DFT code holds a lanthanide's 4f shell in the core, it uses pslibrary's PAW files with an added f projector. That projector was set by agreement with VASP, so a repeat in VASP isn't wholly independent. "}, "run_times": ["melt and quench of 2 cells with the learned potential PET-MAD, 64 runs (166 atoms): 2,540 to 7,335 s each on 4 vCPUs (AMD EPYC, Intel Xeon).", "r²SCAN relaxation in our DFT code, 127 runs (166 atoms): 110 to 2,167 s each on 16 vCPUs (AMD EPYC, Intel Xeon).", "HSE06 single point in our DFT code, 3 runs (166 atoms): 571 to 743 s each on 16 vCPUs (AMD EPYC)."]}